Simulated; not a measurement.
{"formula": "Ca2Ag3Au", "space_group": "Cm", "property": "relaxed structure and formation energy", "method": {"name": "r²SCAN", "program": "dft", "known_error": "On alloys and other crystals with few anions or none in our tests, it missed measured formation enthalpies by 0.05 eV per atom and volumes by 1.5% on average. Its competing phases and elements may have used any of our builds. Put on one zero, their energies agreed within 0.13 meV per atom in nine of ten, but about one magnetic run in fifty ended in another state."}, "notes": ["A learned potential took the relaxation's first steps, and DFT finished it. No distortion of lower symmetry was looked for, except any that an order of spins or orbitals brings, so the crystal may be unstable against one.", "The values with spin–orbit coupling rest on a further run, with no atom moved. All the others leave it out.", "The hull is built from a list of measured and predicted phases of these elements, in the same method. Most of those were relaxed by a learned potential and then loosely by DFT, which in a few left the potential's cell as it was.", "In our tests the cohesive energies of 22 transition metals missed by 0.4 eV per atom on average, and a compound carries its elements' errors in proportion.", "The states at the Fermi level are averaged over about 0.1 eV.", "A label such as Ca1 counts that element's sites, in the structure's order.", "The formation energy is relative to fcc Ca, fcc Ag and fcc Au.", "Our list of phases has no other structure of this formula, so none was compared."], "values": {"formation_energy_eV_per_atom": -0.419, "energy_above_hull_meV_per_atom": 21, "cohesive_energy_eV_per_atom": 3.12, "band_gap_eV": 0.0, "states_at_fermi_level_per_eV_per_atom": 0.33, "unenhanced_sommerfeld_coefficient_mJ_per_K2_per_mol_of_atoms": 0.78, "density_g_per_cm3": 7.3, "volume_Å3_per_atom": 22.77, "magnetic_order": "none", "formation_energy_with_spin_orbit_eV_per_atom": -0.42, "band_gap_with_spin_orbit_eV": 0.0, "states_at_fermi_level_with_spin_orbit_per_eV_per_atom": 0.34, "dimensions_of_bonding": 3, "is_polar": true, "nearest_neighbours_Å": {"Ag–Ag": 2.73, "Ag–Au": 2.73, "Ca–Au": 3.14, "Ca–Ag": 3.16}, "neighbours": {"Ca1": "3 Au (1 at 3.14 and 2 at 3.23 Å), 9 Ag at 3.21 to 3.47 Å and 2 Ca at 3.63 and 3.72 Å", "Ca2": "9 Ag at 3.16 to 3.40 Å, 3 Au (2 at 3.24 and 1 at 3.55 Å) and 2 Ca at 3.63 and 3.72 Å", "Ag1": "3 Ag (2 at 2.73 and 1 at 2.87 Å), 1 Au at 2.73 Å and 6 Ca at 3.16 to 3.47 Å", "Ag2": "2 Ag at 2.74 and 2.87 Å, 2 Au at 2.75 Å and 6 Ca at 3.23 to 3.42 Å", "Ag3": "3 Ag (2 at 2.73 and 1 at 2.74 Å), 1 Au at 2.91 Å and 6 Ca at 3.21 to 3.40 Å", "Au": "4 Ag (1 at 2.73, 2 at 2.75 and 1 at 2.91 Å) and 6 Ca at 3.14 to 3.55 Å"}, "lowest_mixture_of_other_formulas": [{"formula": "Ca2Ag7", "space_group": "Cmcm", "share_of_atoms": 0.5, "formation_energy_eV_per_atom": -0.218, "structure_is_from": "the Materials Project"}, {"formula": "CaAu", "space_group": "P2_1/m", "share_of_atoms": 0.333, "formation_energy_eV_per_atom": -0.853, "structure_is_by_analogy": true}, {"formula": "CaAg2", "space_group": "Imma", "share_of_atoms": 0.167, "formation_energy_eV_per_atom": -0.28, "structure_is_from": "the Materials Project"}], "energy_above_that_mixture_meV_per_atom": 21}, "structure": {"cell": {"a": 10.769, "b": 4.649, "c": 7.194, "beta": 130.66}, "sites": [["Ca", "2a", 0, 0, 0], ["Ca", "2a", 0.0924, 0, 0.596], ["Ag", "2a", 0.3808, 0, 0.5847], ["Ag", "2a", 0.385, 0, 0.1902], ["Ag", "2a", 0.7072, 0, 0.3999], ["Au", "2a", 0.7056, 0, 0.9933]], "relaxed_in": "r²SCAN", "before_relaxation": {"source": "a calculated one from the Open Quantum Materials Database", "space_group": "Cm", "cell": {"a": 10.828, "b": 4.684, "c": 7.116, "beta": 130.64}, "sites": [["Ca", "2a", 0, 0, 0], ["Ca", "2a", 0.0855, 0, 0.5886], ["Ag", "2a", 0.3761, 0, 0.5828], ["Ag", "2a", 0.3815, 0, 0.1815], ["Ag", "2a", 0.7045, 0, 0.402], ["Au", "2a", 0.7035, 0, 0.9874]]}}, "notes_on_the_results": {"notes": ["The relaxed crystal is itself among the listed phases, one from OQMD.", "No lower state came from starting with parallel spins."]}, "run_times": {"relaxation_and_ground_state": ["The learned potential PET-MAD, first guess at the structure, which DFT may not use (6 atoms): 13 s on 4 vCPUs (AMD EPYC).", "r²SCAN single point, 5 runs (6 atoms): from 14 s (75 k-points, spin-polarised) to 36 s (648 k-points) on 4 vCPUs (AMD EPYC), summing to 1.9 min.", "r²SCAN relaxation, 2 runs (6 atoms, 4 steps): 12 s (288 k-points) and 16 s (648 k-points) on 16 vCPUs (AMD EPYC).", "r²SCAN single point with band energies (6 atoms, 360 k-points, bands at 404 k-points): 19 s on 16 vCPUs (AMD EPYC).", "r²SCAN single point with density of states (6 atoms, 144 k-points, 1,152-point k-mesh for the density of states): 18 s on 16 vCPUs (AMD EPYC).", "r²SCAN+SOC single point with density of states (6 atoms, 144 k-points, 1,152-point k-mesh for the density of states): 35 s on 16 vCPUs (AMD EPYC).", "Together these used 35 vCPU-minutes."]}}